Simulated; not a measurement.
{"formula": "Li3CrCl6", "space_group": "R-3", "property": "Bader charges", "method": {"name": "r²SCAN+U (U = 1 eV on Cr), with Bader's analysis of the density", "program": "our DFT code", "known_error": "In our tests on over 100 crystals, our DFT code's and VASP's mean charges of an element differed by 0.01 e in the median, and by about 0.3 e at most, in perchlorates, where our DFT code's match a calculation with all the electrons."}, "notes": ["A Bader charge is not an oxidation state: in a salt it's usually smaller, and in an alloy it also counts how the atoms share the space.", "Our own script averages the atoms' charges, and gives any maximum of the density on a bond between two like atoms of a non-metal or metalloid to those atoms.", "The remaining notes are on the crystal's structure and ground state.", "In our tests on five chlorides and bromides, the gap in r²SCAN with a U was up to 1.5 eV too narrow.", "r²SCAN+U can choose the wrong magnetic order, or give one to a crystal that really has none."], "caution": "The crystal's structure or ground state is in some doubt; see the notes after the results.", "structure": {"cell": {"a": 10.581, "c": 12.551}, "sites": [["Li", "18f", 0.0565, 0.2703, 0.2014], ["Cr", "3a", 0, 0, 0], ["Cr", "3b", 0, 0, 0.5], ["Cl", "18f", 0.0177, 0.1939, 0.3955], ["Cl", "18f", 0.0239, 0.1884, 0.887]], "relaxed_in": "r²SCAN+U (U = 1 eV on Cr)", "starting_structure": "a calculated one from the Alexandria database"}, "values": {"mean_charges_e": {"Li": 0.92, "Cr": 1.68, "Cl": -0.74}, "mean_basin_volumes_Å3": {"Li": 3.9, "Cr": 9.1, "Cl": 30.3}}, "ground_state": {"method": "r²SCAN+U", "program": "our DFT code", "energy_above_hull_meV_per_atom": 43, "magnetic_order": "ferromagnetic", "kind_of_order_is_decided_in_this_method": false}, "notes_on_the_results": {"notes": ["The remaining notes are on the crystal's structure and ground state.", "Another structure of this formula, one built by analogy in space group P-31c, lies 31 meV per atom below the crystal.", "The magnetic order is undecided, since the lowest states are too close to rank with confidence.", "The gap depends on the order: in r²SCAN+U and on the same k-points, another state, with opposed spins and no net moment, has a gap that is 0.13 eV wider."]}, "run_times": {"this_property": ["Our DFT code, r²SCAN+U single point with Bader charges (20 atoms, 128 k-points, spin-polarised): 33 s on 16 vCPUs (Intel Xeon)."]}}